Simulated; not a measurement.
{"formula": "VP2H8Br6", "space_group": "I4/m", "property": "band gap", "method": {"name": "HSE06, without phonons or spin–orbit coupling", "program": "dft", "known_error": "In our tests on 44 magnetic insulators of 3d metals, HSE06 missed the measured gap, mostly an edge of absorption, by 0.7 eV on average, and was usually too wide."}, "notes": ["The least direct gap is taken within one spin.", "HSE06 can hold up moments and open a false gap in a compound that is really a metal, as many with one d electron or a mixed valence are.", "Coordinates of k are in the reciprocal axes of the conventional cell.", "The remaining notes are on the crystal's structure and ground state.", "r²SCAN+rVV10 can choose the wrong magnetic order, or give one to a crystal that really has none."], "caution": "The crystal's structure or ground state is in some doubt; see the notes after the results.", "values": {"band_gap_eV": 1.76, "gap_type": "indirect", "valence_top_at": "Γ", "conduction_bottom_at": "zone-boundary point k = (0.5, 0.5, 0)", "least_direct_gap_eV": 1.82, "least_direct_gap_at": "zone-boundary point k = (0.5, 0.5, 0)"}, "structure": {"cell": {"a": 7.821, "c": 9.716}, "sites": [["V", "2a", 0, 0, 0], ["P", "4d", 0, 0.5, 0.25], ["H", "16i", 0.095, 0.388, 0.3327], ["Br", "4e", 0, 0, 0.2476], ["Br", "8h", 0.1917, 0.2611, 0]], "relaxed_in": "r²SCAN+rVV10", "starting_structure": "a calculated one, made by putting other elements into a structure from the Materials Project or the Crystallography Open Database and relaxing it with the learned potential PET-OMat"}, "ground_state": {"method": "r²SCAN+rVV10", "program": "dft", "energy_above_hull_meV_per_atom": 0, "band_gap_eV": 0.55, "magnetic_order": "ferromagnetic", "kind_of_order_is_decided_in_this_method": false}, "notes_on_the_results": {"notes": ["Both edges belong to the majority spin.", "The remaining notes are on the crystal's structure and ground state.", "The magnetic order is undecided, since the lowest states are too close to rank with confidence. The spins lie 7.4 Å or more apart and hardly couple, so they would be paramagnetic at all but the lowest temperatures.", "The gap depends on the order: in r²SCAN+rVV10 and on the same k-points, another state, with opposed spins and no net moment, has a gap that is 0.07 eV wider."]}, "run_times": {"this_property": ["HSE06 single point with band energies (17 atoms, 3×3×3 k-mesh, bands at 4 k-points, spin-polarised): 26 s on 16 vCPUs (Intel Xeon)."]}}